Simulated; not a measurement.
{"formula": "BaAgP", "space_group": "I4_1md", "property": "orbital make-up of the electronic states", "method": {"name": "r²SCAN+rVV10, with Löwdin's projections of the states", "program": "our DFT code", "known_error": "In our tests on 61 crystals, our DFT code and VASP agreed within 0.05 eV on a centre and 1 point on a share nine times in ten, but another choice of orbitals often changes a share by 10 to 60% of itself, and typically moves a centre by 0.1 eV, or by 0.3 for an early metal's d and 0.7 for a metal's p."}, "notes": ["Our DFT code projects the states on free atoms' orbitals, made orthogonal by Löwdin's method, and our own script averages over energy, so counts and shares are approximate.", "A shell's centre is the mean energy of the middle 80% of its filled states, over all its element's atoms, and its marks are the means around their 10% and 90% points. Its count includes its share of the bonds, so a formally empty shell has one too.", "Energies are from the valence-band top, and states are counted down to −12 eV, or −17 for Ba 5p and P 3p. A shell may have gaps between its marks, so its centre is a mean and needn't be a level. Weight in a distant band can pull a mark far out, and the centre too.", "The shares of the highest filled and the lowest empty state are means over any states that are degenerate with them. Those within 0.3 eV can differ, since a flatter band nearby can outweigh that state.", "The empty d shell of Ba is projected on for the shares, and not for the counts.", "The d shell of Ba is wide enough to take in part of the neighbours' states, so its weight in the filled states can be too high.", "These states are calculated without spin–orbit coupling, which would split Ba 5p."], "caution": "Some of these results are doubtful; see the notes after them.", "values": {"filled_shells": {"Ba 5p": {"electrons_per_atom": 6.0, "centre_eV": -13.3, "lower_mark_eV": -13.6, "upper_mark_eV": -12.6}, "Ag 4d": {"electrons_per_atom": 9.8, "centre_eV": -4.87, "lower_mark_eV": -5.3, "upper_mark_eV": -3.8}, "P 3p": {"electrons_per_atom": 4.6, "centre_eV": -1.94, "lower_mark_eV": -5.1, "upper_mark_eV": -0.5}}, "shares_within_0.3_eV_of_the_valence_band_top_percent": {"P 3p": 65, "Ba 5d": 18, "Ag 4d": 14, "the rest": 4}, "shares_within_0.3_eV_of_the_conduction_band_bottom_percent": {"Ba 5d": 37, "P 3p": 11, "Ag 4d": 6, "the rest": 46}, "shares_of_the_highest_filled_state_percent": {"P 3p": 55, "Ba 5d": 25, "Ag 4d": 16, "the rest": 4}, "shares_of_the_lowest_empty_state_percent": {"Ba 5d": 36, "Ag 4d": 6, "P 3p": 2, "the rest": 56}}, "structure": {"cell": {"a": 4.468, "c": 15.429}, "sites": [["Ba", "4a", 0, 0, 0], ["Ag", "4a", 0, 0, 0.4154], ["P", "4a", 0, 0, 0.5829]], "relaxed_in": "r²SCAN+rVV10", "starting_structure": "a calculated one from the Alexandria database"}, "ground_state": {"method": "r²SCAN+rVV10", "program": "our DFT code", "energy_above_hull_meV_per_atom": 36, "magnetic_order": "none"}, "notes_on_the_results": {"notes": ["The highest energy at which Ba 5p holds most of the states is −13.00 eV, and the next band begins 2.60 eV above that.", "The rest of the states lies in shells that aren't named, such as most elements' outer s, or in no orbital, as between the atoms. At the conduction-band bottom it is so large that the named shells are a poor description. Most metals' empty p shells aren't projected on, so their neighbours' counts and shares take in part of that weight.", "The remaining notes are on the crystal's structure and ground state.", "The crystal lies 36 meV per atom above another structure of this formula, a measured one (COD 7209317) in space group P6_3/mmc.", "In r²SCAN+rVV10, a gap as narrow as this crystal's is often half the real one, or less."]}, "run_times": {"this_property": ["Our DFT code, r²SCAN+rVV10 single point with density of states, 2 runs (6 atoms, 7×7×7 k-mesh, 13×13×13 k-mesh for the density of states): 16 to 17 s each on 16 vCPUs (AMD EPYC).", "Of these, the runs added for the analysis of the shells (methods run: r²SCAN+rVV10) used 4.5 vCPU-minutes.", "Of these, the runs added for the analysis of the band edges (methods run: r²SCAN+rVV10) used 4.3 vCPU-minutes.", "A calculation may also rest on runs that weren't added for it."]}}